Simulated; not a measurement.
{"formula": "Sc3Pd2Al3", "space_group": "P-62m", "property": "Bader charges", "method": {"name": "r²SCAN, with Bader's analysis of the density", "program": "our DFT code", "known_error": "In our tests on over 100 crystals, our DFT code's and VASP's mean charges of an element differed by 0.01 e in the median, and by about 0.3 e at most, in perchlorates, where our DFT code's match a calculation with all the electrons."}, "notes": ["A Bader charge is not an oxidation state: in a salt it's usually smaller, and in an alloy it also counts how the atoms share the space.", "Our own script averages the atoms' charges, and gives any maximum of the density on a bond between two like atoms of a non-metal or metalloid to those atoms.", "Electrons between the atoms, as in an electride, count as an atom's unless the density has a maximum there."], "values": {"mean_charges_e": {"Sc": 1.54, "Pd": -1.89, "Al": -0.28}, "mean_basin_volumes_Å3": {"Sc": 11.2, "Pd": 25.2, "Al": 21.3}}, "structure": {"cell": {"a": 7.121, "c": 3.367}, "sites": [["Sc", "3f", 0.4135, 0, 0], ["Pd", "2d", "1/3", "2/3", 0.5], ["Al", "3g", 0.7705, 0, 0.5]], "relaxed_in": "r²SCAN", "starting_structure": "a calculated one from the Alexandria database"}, "ground_state": {"method": "r²SCAN", "program": "our DFT code", "energy_above_hull_meV_per_atom": 107, "magnetic_order": "none"}, "run_times": {"this_property": ["Our DFT code, r²SCAN single point with Bader charges (8 atoms, 735 k-points): 30 s on 4 vCPUs (Intel Xeon)."]}}